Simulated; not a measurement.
{"formula": "Cs2CeO3", "space_group": "Cmc2_1", "property": "band gap under pressure", "method": {"name": "r²SCAN, from cells of slightly less and more volume with the shape and atoms relaxed, at 0 K", "program": "dft", "known_error": "In our tests of r²SCAN on nine mostly stiff crystals without moments, the gap's dE/d ln V was on average 1.0 eV from the measured one and its dE/dP 7 meV per GPa, though a soft crystal's error per GPa can be many times that."}, "notes": ["The remaining notes are on the crystal's structure and ground state.", "The gap in r²SCAN is typically 20 to 30% too narrow, by our tests."], "caution": "Some of these results are doubtful; see the notes after them.", "structure": {"cell": {"a": 11.564, "b": 7.685, "c": 6.499}, "sites": [["Cs", "8b", 0.1652, 0.1423, 0], ["Ce", "4a", 0, 0.408, 0.471], ["O", "4a", 0, 0.1473, 0.4188], ["O", "8b", 0.1205, 0.486, 0.7294]], "relaxed_in": "r²SCAN", "starting_structure": "a calculated one from the Materials Project"}, "values": {"gap_slope_with_pressure_meV_per_GPa": 0.9, "gap_slope_with_log_volume_eV": -0.03, "least_direct_gap_slope_with_log_volume_eV": -0.04, "hydrostatic_bulk_modulus_GPa": 36.8}, "ground_state": {"method": "r²SCAN", "program": "dft", "energy_above_hull_meV_per_atom": 0, "band_gap_eV": 2.58, "magnetic_order": "none"}, "notes_on_the_results": {"notes": ["With 2% less and more volume (steps of 0.02 in ln V), and the shape and atoms relaxed, the pressure changes by +0.77 and −0.70 GPa, which is a bulk modulus of 36.8 GPa. Each 1% of volume changes a by 0.37%, b by 0.38% and c by 0.25%.", "The r²SCAN gap changes by 0 meV when squeezed and by −1 meV when stretched, so dE/d ln V is −0.03 eV and dE/dP is 0.9 meV per GPa.", "The gap stays direct, so the least direct gap has nearly the same slope.", "A slope of under 1 eV in the volume is within the method's error, so even its sign is unsure.", "The remaining notes are on the crystal's structure and ground state.", "Learned potentials relaxed some other structures of this formula and put them higher, and DFT didn't calculate them, so one may still be lower."]}, "run_times": {"this_property": ["r²SCAN relaxation in a fixed cell, 8 runs (12 atoms, 144 k-points): from 14 s (1 step) to 50 s (6 steps) on 16 vCPUs (Intel Xeon), summing to 3.5 min.", "r²SCAN single point with band energies, 3 runs (12 atoms, 36 k-points, bands at 43 k-points): 36 to 37 s each on 4 vCPUs (Intel Xeon), summing to 1.8 min.", "Together these used 63 vCPU-minutes."]}}